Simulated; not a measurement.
{"subject": "A step of wet etching: the Si–Cl bond of Si(OSiH₃)₂(OH)–Cl, attacked in water by water, helped by HF, with 3 further water molecules", "context": "The cluster is a free molecule that stands for one site of SiO₂ with leftover Cl, with no lattice to hold it. The etchant is met in dilute HF. Clusters and etchants are crossed systematically, so this needn't be a workable etch, and one step's rate isn't a film's etch rate.", "cluster_smiles": "O[Si:1](O[SiH3])(O[SiH3])[Cl:2]", "etchant_smiles": "[OH2:3].F", "numbered_atoms": "1 is the centre, 2 leaves it, and 3 or an atom like it attacks. Protons on N, O, S and halogens are free to move, so the names are of the starting forms.", "total_charge": 0, "method": {"search": "A learned potential (OrbMol-v2), with a correction for the solvent that we fitted to DFT, searched at random for the complexes, intermediates and saddles, with protons passing directly or by way of the other molecules. It kept only paths on which the named etchant breaks the named bond, though a water may bind the centre too, and which leave the cluster's other bonds whole. So an attack by another of the molecules, on another bond or on a capping group may be faster. Most of that search ran on a quicker network that we taught to copy the potential, which then refined the lowest. All structures are closed shells, so no path by way of radicals, or of the solid's own electrons and holes, was searched.", "structures_and_vibrations": "B3LYP-D4 in PySCF, in a C-PCM continuum of water with SMD's radii (but at least 2 Å for metals), then converged the lowest candidates, followed each saddle downhill to both its ends by relaxations in short steps, and gave the vibrations, by differences of its forces. Its basis is def2-SVP on H to F, and def2-TZVP on heavier atoms without the main groups' f functions, with diffuse functions on N, chalcogens and halogens. Every structure, vibration and energy here is from DFT or beyond. ", "energies": "Final energies are single points by PySCF, in the def2-TZVPD basis with density fitting, in SMD's continuum of water at 25 °C, with SMD18's radii for Br and I and at least 2 Å for each metal. Elements past Kr have def2's scalar-relativistic core potentials, and there is no other relativity, no spin–orbit coupling and no counterpoise correction. The second continuum is C-PCM, with 1.2 times the van der Waals radii (1.32 Å for H, and at least 2.4 Å for metals) and no surface tensions. The values in a vacuum are on the same structures. There most ions with two or more negative charges don't bind their last electrons, which only the basis holds in. CCSD(T) is a composite estimate of its basis limit in a vacuum, with ωB97M-V's solvation energy added: Hartree–Fock in quadruple zeta, MP2's correlation extrapolated from triple and quadruple zeta (both by PySCF), and Psi4's DLPNO-CCSD(T) less its local MP2 in triple zeta, with its normal cut-offs, but for a tight one on pairs and looser ones on triples. The bases are jun-cc-pV(n+d)Z for H, B to F and Al to Cl, cc-pwCVnZ for the d block, and aug-cc-pwCVnZ less its highest diffuse shell for the heavier p block, with core potentials from Cu on. The d block's outer cores and the heavier p block's d shells are correlated, and other cores are frozen. On 14 small reactions of ours, the local approximation was 0.014 eV (0.6% of their mean size) from canonical CCSD(T) on average, and at most 0.04 eV (3%), and bound every complex a little too weakly.", "charges_and_bond_orders": "Charges, Wiberg's bond orders (both in intrinsic atomic orbitals) and frontier levels are ωB97M-V's in SMD. Atoms are numbered by their lines in that point's own structure, and angles are in degrees.", "free_energies": "A free energy adds to each method's energy the zero-point and thermal terms of a rigid rotor and harmonic oscillator, with Grimme's free-rotor entropy for soft modes, at 1 mol/L. Each state is the lowest arrangement that was found for it, with no symmetry number or entropy of conformers, so values are for one bond. Changes of conformer and of hydrogen bonds, the moves of protons away from an intermediate's centre or within the reactants' and products' complexes, and a metal's uptake of water are all taken to be fast.", "barriers_and_rates": "The barrier is the largest rise in free energy along the path, from the separate reactants, their complex, or any intermediate that is reached before that rise's top. B3LYP-D4, with estimated thermal terms, judges which minima off the path are so reached. But where such a minimum seemed deep enough to raise the barrier, and its way in lay within about 30 kJ/mol of that top, ωB97M-V at 25 °C settles it for all methods. Every method's barrier is along the path that is lowest by ωB97M-V, which needn't be its own lowest. Rates are Eyring's, with no tunnelling or recrossing. The continuum is that of pure water at 25 °C at every temperature, which is a rough stand-in for a hot or concentrated bath, and its own entropy is counted in the energy. Bringing molecules together costs a gas's entropy here, so a barrier from the separate reactants probably grows too fast with temperature, by roughly 15 kJ/mol in 100 K, and these rates give no reliable activation energy."}, "known_errors": "These calculations missed their check against measurements, in every method. On 31 measured rates of molecules in water, ωB97M-V's barriers are 13 kJ/mol (17%) off on average, which is over a hundredfold in rate. It orders 49 of 53 clearly different pairs of molecules' rates rightly, but its differences are about as far off as the measured ones are large. Against 19 etch rates of Si, Ge and their compounds, each taken as one site's barrier, it's 27 kJ/mol (30%) off, and orders only 16 of 21 clear pairs rightly, so it doesn't predict selectivities. Its 22 activation energies are 30 kJ/mol (51%) too low on average. No molecule tested an oxidation, fluoride's attack on Si, or any bond of Si or Ge but Si–O, and nothing tested HfO₂, ZrO₂, a low-k film or any III–V compound but AlN. Water's own path also runs in such a bath, so a barrier above water's doesn't mean that this etchant slows the step. In our own tests, three new searches in place of the one, with an earlier and less thorough way of following them up, moved 102 barriers by 4 kJ/mol (6%) on average, 13 of them by over 10, and by at most 26. Converging and vibrating the structures again in a triple-zeta basis on every atom moved 21 smaller cases' barriers by 1.2 kJ/mol (1.4%) on average, and by at most 4. The forces leave out the grid's response. Adding it, on a finer grid, moved 34 structures' free energies by 0.3 kJ/mol on average (0.4% of a typical barrier), and by at most 3.", "separate_reactants": {"about": "The zero of every level is the cluster alone at 1 mol/L, and the etchant together with its waters at 1 mol/L, each in the continuum.", "cluster": {"centre": "Si2", "centre's_charge": 1.8, "centre's_neighbours": [{"atoms": "Si2–Cl3", "group": "Cl, which leaves", "length_ang": 2.073, "bond_order": 0.83, "charge": -0.38, "hydrogen_bonds_accepted": 0}, {"atoms": "Si2–O1", "group": "OH", "length_ang": 1.623, "bond_order": 0.77, "charge": -0.9, "hydrogen_bonds_accepted": 0, "angle_from_the_leaving_atom": 110}, {"atoms": "Si2–O4", "group": "O(Si)", "length_ang": 1.608, "bond_order": 0.74, "charge": -1.02, "hydrogen_bonds_accepted": 0, "angle_from_the_leaving_atom": 108}, {"atoms": "Si2–O6", "group": "O(Si)", "length_ang": 1.605, "bond_order": 0.75, "charge": -1.01, "hydrogen_bonds_accepted": 0, "angle_from_the_leaving_atom": 109}], "highest_filled_eV": -11.177, "lowest_empty_eV": 0.608}, "etchant_with_its_waters": {"molecules": "HF + 4 H₂O", "highest_filled_eV": -11.544, "imaginary_modes_counted_as_real_per_cm": ["13i"]}}, "mechanism": "associative: the centre takes a new group, and the bond breaks afterwards", "lowest_path_found": [{"point": "the reactants' complex", "molecules": "Si₃H₇O₃Cl + HF + 4 H₂O", "free_energy_at_25_C_kJ_per_mol": {"ωB97M-V": 27.4, "PBE0-D3(BJ)": 21.7, "r²SCAN-D4": 21.1, "LC-ωPBE-D3(BJ)": 25.6, "ωB97M-V in C-PCM": 29.8}, "energy_without_thermal_terms_by_ωB97M-V_kJ_per_mol": -35.8, "centre": "Si2", "centre's_charge": 1.78, "centre's_neighbours": [{"atoms": "Si2–Cl7", "group": "Cl, which leaves", "length_ang": 2.07, "bond_order": 0.84, "charge": -0.36, "hydrogen_bonds_accepted": 0}, {"atoms": "Si2–O1", "group": "OH", "length_ang": 1.612, "bond_order": 0.79, "charge": -0.9, "hydrogen_bonds_accepted": 1, "angle_from_the_leaving_atom": 110}, {"atoms": "Si2–O3", "group": "O(Si)", "length_ang": 1.605, "bond_order": 0.76, "charge": -1.01, "hydrogen_bonds_accepted": 0, "angle_from_the_leaving_atom": 108}, {"atoms": "Si2–O5", "group": "O(Si)", "length_ang": 1.629, "bond_order": 0.71, "charge": -1.01, "hydrogen_bonds_accepted": 1, "angle_from_the_leaving_atom": 107}]}, {"point": "saddle 1", "what": "Between the two ends of its descents, Si2–O12 forms and H25 moves from F9 to O11.", "unstable_mode_per_cm": "134i", "that_mode_mostly_changes": ["Si2–O12"], "free_energy_at_25_C_kJ_per_mol": {"ωB97M-V": 47.0, "PBE0-D3(BJ)": 51.6, "r²SCAN-D4": 43.4, "LC-ωPBE-D3(BJ)": 52.0, "ωB97M-V in C-PCM": 55.0}, "energy_without_thermal_terms_by_ωB97M-V_kJ_per_mol": -21.3, "centre": "Si2", "centre's_charge": 1.77, "centre's_neighbours": [{"atoms": "Si2–Cl7", "group": "Cl, which leaves", "length_ang": 2.173, "bond_order": 0.69, "charge": -0.45, "hydrogen_bonds_accepted": 0}, {"atoms": "Si2–O1", "group": "OH", "length_ang": 1.627, "bond_order": 0.78, "charge": -0.89, "hydrogen_bonds_accepted": 1, "angle_from_the_leaving_atom": 96}, {"atoms": "Si2–O3", "group": "O(Si)", "length_ang": 1.62, "bond_order": 0.73, "charge": -1.01, "hydrogen_bonds_accepted": 0, "angle_from_the_leaving_atom": 99}, {"atoms": "Si2–O5", "group": "O(Si)", "length_ang": 1.622, "bond_order": 0.72, "charge": -1.01, "hydrogen_bonds_accepted": 0, "angle_from_the_leaving_atom": 99}, {"atoms": "Si2–O12", "group": "OH₂", "length_ang": 2.31, "bond_order": 0.2, "charge": -0.73, "hydrogen_bonds_accepted": 0, "angle_from_the_leaving_atom": 178}], "other_changing_bonds": [{"atoms": "F9–H25", "length_ang": 1.092, "bond_order": 0.46}, {"atoms": "O11–H25", "length_ang": 1.269, "bond_order": 0.36}]}, {"point": "intermediate 1", "what": "an adduct", "molecules": "Si₃H₉O₄Cl + HF + 3 H₂O", "free_energy_at_25_C_kJ_per_mol": {"ωB97M-V": 36.3, "PBE0-D3(BJ)": 39.2, "r²SCAN-D4": 32.7, "LC-ωPBE-D3(BJ)": 41.3, "ωB97M-V in C-PCM": 38.7}, "energy_without_thermal_terms_by_ωB97M-V_kJ_per_mol": -35.1, "centre": "Si2", "centre's_charge": 1.79, "centre's_neighbours": [{"atoms": "Si2–Cl7", "group": "Cl, which leaves", "length_ang": 2.351, "bond_order": 0.53, "charge": -0.56, "hydrogen_bonds_accepted": 0}, {"atoms": "Si2–O1", "group": "OH", "length_ang": 1.662, "bond_order": 0.72, "charge": -0.86, "hydrogen_bonds_accepted": 1, "angle_from_the_leaving_atom": 89}, {"atoms": "Si2–O3", "group": "O(Si)", "length_ang": 1.632, "bond_order": 0.71, "charge": -1.01, "hydrogen_bonds_accepted": 0, "angle_from_the_leaving_atom": 90}, {"atoms": "Si2–O5", "group": "O(Si)", "length_ang": 1.632, "bond_order": 0.71, "charge": -1.02, "hydrogen_bonds_accepted": 0, "angle_from_the_leaving_atom": 91}, {"atoms": "Si2–O11", "group": "OH₂", "length_ang": 1.847, "bond_order": 0.43, "charge": -0.71, "hydrogen_bonds_accepted": 0, "angle_from_the_leaving_atom": 178}]}, {"point": "saddle 2", "what": "Between the two ends of its descents, Si2–Cl7 breaks and H20 moves from O8 to O12.", "unstable_mode_per_cm": "73i", "that_mode_mostly_changes": ["Si2–Cl7"], "free_energy_at_25_C_kJ_per_mol": {"ωB97M-V": 42.5, "PBE0-D3(BJ)": 46.3, "r²SCAN-D4": 37.9, "LC-ωPBE-D3(BJ)": 49.6, "ωB97M-V in C-PCM": 45.6}, "energy_without_thermal_terms_by_ωB97M-V_kJ_per_mol": -31.6, "centre": "Si2", "centre's_charge": 1.85, "centre's_neighbours": [{"atoms": "Si2–Cl7", "group": "Cl, which leaves", "length_ang": 2.621, "bond_order": 0.32, "charge": -0.66, "hydrogen_bonds_accepted": 0}, {"atoms": "Si2–O1", "group": "OH", "length_ang": 1.635, "bond_order": 0.78, "charge": -0.9, "hydrogen_bonds_accepted": 0, "angle_from_the_leaving_atom": 83}, {"atoms": "Si2–O3", "group": "O(Si)", "length_ang": 1.639, "bond_order": 0.7, "charge": -1.0, "hydrogen_bonds_accepted": 1, "angle_from_the_leaving_atom": 87}, {"atoms": "Si2–O5", "group": "O(Si)", "length_ang": 1.615, "bond_order": 0.75, "charge": -1.01, "hydrogen_bonds_accepted": 0, "angle_from_the_leaving_atom": 87}, {"atoms": "Si2–O8", "group": "OH₂", "length_ang": 1.776, "bond_order": 0.49, "charge": -0.72, "hydrogen_bonds_accepted": 0, "angle_from_the_leaving_atom": 175}], "other_changing_bonds": [{"atoms": "O8–H20", "length_ang": 1.05, "bond_order": 0.6}, {"atoms": "O12–H20", "length_ang": 1.459, "bond_order": 0.23}]}, {"point": "the products' complex", "molecules": "Si₃H₈O₄ + Cl⁻ + HF + H₃O⁺ + 2 H₂O", "free_energy_at_25_C_kJ_per_mol": {"ωB97M-V": -10.9, "PBE0-D3(BJ)": -18.7, "r²SCAN-D4": -26.8, "LC-ωPBE-D3(BJ)": -7.9, "ωB97M-V in C-PCM": -7.1}, "energy_without_thermal_terms_by_ωB97M-V_kJ_per_mol": -72.7, "centre": "Si2", "centre's_charge": 1.96, "centre's_neighbours": [{"atoms": "Si2–Cl7", "group": "Cl, which leaves", "length_ang": 4.167, "bond_order": 0, "charge": -0.73, "hydrogen_bonds_accepted": 3}, {"atoms": "Si2–O1", "group": "OH", "length_ang": 1.643, "bond_order": 0.72, "charge": -0.88, "hydrogen_bonds_accepted": 1}, {"atoms": "Si2–O3", "group": "O(Si)", "length_ang": 1.612, "bond_order": 0.75, "charge": -1.01, "hydrogen_bonds_accepted": 0}, {"atoms": "Si2–O5", "group": "O(Si)", "length_ang": 1.612, "bond_order": 0.74, "charge": -1.02, "hydrogen_bonds_accepted": 0}, {"atoms": "Si2–O8", "group": "OH", "length_ang": 1.636, "bond_order": 0.73, "charge": -0.88, "hydrogen_bonds_accepted": 1}], "imaginary_modes_counted_as_real_per_cm": ["6i"]}], "barrier": {"at_25_C_kJ_per_mol": {"ωB97M-V": 47.0, "PBE0-D3(BJ)": 51.6, "r²SCAN-D4": 43.4, "LC-ωPBE-D3(BJ)": 52.0, "ωB97M-V in C-PCM": 55.0}, "range_over_the_methods_kJ_per_mol": 11.6, "that_range_as_percent_of_ωB97M-V's_barrier": 25, "by_ωB97M-V_it_runs": "from the separate reactants to saddle 1", "its_parts_by_ωB97M-V_kJ_per_mol": {"energy_in_a_vacuum": -14.8, "the_continuum": -6.5, "zero_point_energy": 8.6, "thermal_enthalpy": -2.4, "minus_T_times_entropy": 62.2}, "the_same_rise_by_the_structures'_B3LYP-D4_kJ_per_mol": 56.0}, "rates": [{"celsius": 25, "barrier_by_ωB97M-V_kJ_per_mol": 47.0, "log10_of_the_rate_per_second_with_1_mol_per_L_of_etchant": {"ωB97M-V": 4.6, "PBE0-D3(BJ)": 3.7, "r²SCAN-D4": 5.2, "LC-ωPBE-D3(BJ)": 3.7, "ωB97M-V in C-PCM": 3.2}, "log10_of_the_dilute_rate_constant_from_the_separate_reactants_by_ωB97M-V_L_per_mol_s": 4.6}, {"celsius": 80, "barrier_by_ωB97M-V_kJ_per_mol": 58.4, "log10_of_the_rate_per_second_with_1_mol_per_L_of_etchant": {"ωB97M-V": 4.2, "PBE0-D3(BJ)": 3.5, "r²SCAN-D4": 4.8, "LC-ωPBE-D3(BJ)": 3.5, "ωB97M-V in C-PCM": 3.0}}], "net_reaction": {"about": "That bond's reaction with the neutral reagent, between separate molecules in the continuum with no explicit water, each at 1 mol/L but for water, which is pure. Against eight measured equilibria, ωB97M-V's net reactions are 28 kJ/mol (109%) too favourable for the four in which HF replaces a borate's OH, and 6 (47%) off on average for the rest.", "smiles": "O + O[Si](Cl)(O[SiH3])O[SiH3] >> Cl + O[Si](O)(O[SiH3])O[SiH3]", "free_energy_at_25_C_kJ_per_mol": {"ωB97M-V": -13.1, "PBE0-D3(BJ)": -7.9, "r²SCAN-D4": -13.4, "LC-ωPBE-D3(BJ)": -10.6, "CCSD(T)": -12.9, "ωB97M-V in C-PCM": -18.8}, "energy_without_thermal_terms_by_ωB97M-V_kJ_per_mol": 1.4}, "other_saddles_or_held_points": {"about": "These are the structures' own B3LYP-D4 energies, with no thermal terms, above the reactants' complex. None is on the paths above.", "list": [{"between": ["the reactants' complex", "the products' complex"], "is_a_saddle": true, "energy_kJ_per_mol": 43.0, "changing_bonds_ang": ["Si–O 2.45"]}]}, "starts_in_the_search": 9564, "series": ["Si–Cl, with OH or OSiH₃ on the centre, in which what changes is the number of OSiH₃ groups on the centre", "Si(OSiH₃)₂(OH)–Cl with each etchant"], "structures_ang": {"the separate cluster": ["O 0.997 2.209 1.105", "Si 0.158 0.868 0.740", "Cl -1.193 0.438 2.253", "O 1.122 -0.408 0.574", "Si 1.432 -2.033 0.543", "O -0.663 1.200 -0.598", "Si -1.777 0.829 -1.763", "H 1.624 2.199 1.845", "H 2.869 -2.221 0.836", "H 1.109 -2.557 -0.803", "H 0.603 -2.710 1.566", "H -1.917 2.014 -2.637", "H -3.069 0.507 -1.117", "H -1.295 -0.334 -2.544"], "the reactants' complex": ["O 1.011 0.400 -1.477", "Si -0.568 0.706 -1.363", "O -1.377 -0.663 -1.578", "Si -2.348 -1.888 -1.038", "O -0.938 1.386 0.070", "Si -1.719 2.709 0.730", "Cl -1.155 2.032 -2.841", "O 0.759 -2.639 1.265", "F 2.422 0.924 2.273", "O 2.766 1.860 -0.246", "O 1.813 -2.251 -1.213", "O 0.312 -0.185 2.152", "H 1.690 1.003 -1.026", "H -1.615 -3.164 -1.191", "H -3.578 -1.903 -1.860", "H -2.683 -1.656 0.385", "H -1.622 2.555 2.196", "H -3.132 2.709 0.290", "H -1.040 3.945 0.284", "H -0.014 -3.221 1.217", "H 0.436 -1.119 1.807", "H 2.689 1.593 0.699", "H 2.551 2.806 -0.263", "H 1.500 0.427 2.224", "H 1.395 -2.763 -1.922", "H 1.553 -1.318 -1.385", "H -0.211 0.287 1.476", "H 1.103 -2.573 0.337"], "saddle 1": ["O 0.377 0.719 -1.203", "Si -1.029 0.318 -0.488", "O -2.135 1.472 -0.224", "Si -3.516 2.148 -0.825", "O -1.025 -0.959 0.512", "Si -1.251 -2.593 0.562", "Cl -1.922 -0.625 -2.229", "O 2.023 -1.513 -1.544", "F 2.352 0.366 1.980", "O 2.480 2.021 -0.229", "O 2.728 -1.740 0.982", "O -0.156 1.294 1.416", "H 1.080 1.276 -0.762", "H -4.615 1.155 -0.827", "H -3.286 2.646 -2.201", "H -3.861 3.278 0.067", "H -2.685 -2.917 0.379", "H -0.800 -3.048 1.897", "H -0.448 -3.260 -0.490", "H 2.438 -1.705 0.015", "H 1.425 -0.732 -1.545", "H 2.608 1.552 0.621", "H 2.354 2.952 0.013", "H 0.722 0.945 1.685", "H 2.511 -0.617 1.532", "H 2.198 -2.431 1.409", "H -0.037 2.254 1.339", "H 1.469 -2.253 -1.840"], "intermediate 1": ["O -1.809 0.114 -0.259", "Si -0.440 0.411 -1.154", "O -0.020 -0.639 -2.330", "Si 1.249 -1.561 -2.837", "O 0.488 1.717 -0.844", "Si 0.663 3.328 -1.148", "Cl -1.751 1.627 -2.679", "O 0.987 0.771 2.373", "F -1.682 -2.289 2.982", "O -1.691 0.046 2.468", "O 0.551 -0.529 0.091", "O -0.282 -2.884 0.725", "H -2.622 0.483 -0.636", "H 2.517 -0.805 -2.701", "H 1.331 -2.809 -2.041", "H 1.015 -1.896 -4.260", "H -0.546 4.082 -0.747", "H 1.811 3.777 -0.324", "H 0.966 3.571 -2.577", "H -0.772 0.376 2.597", "H 1.627 0.389 2.995", "H -1.694 -1.262 2.781", "H 1.236 1.706 2.284", "H -1.821 0.090 1.487", "H 0.787 -0.041 0.930", "H 0.237 -1.466 0.349", "H -0.772 -2.800 1.574", "H 0.440 -3.508 0.901"], "saddle 2": ["O 1.026 0.429 -2.579", "Si 0.132 -0.367 -1.466", "O 0.793 -0.699 -0.004", "Si 2.220 -1.296 0.612", "O -1.233 -1.157 -1.817", "Si -1.891 -2.630 -2.179", "Cl 1.432 -2.457 -2.365", "O -0.704 1.125 -0.987", "F -2.701 0.811 0.660", "O -1.018 -0.013 2.117", "O 0.387 2.180 2.866", "O 0.738 2.792 0.208", "H 1.651 -0.145 -3.050", "H 2.156 -2.763 0.774", "H 3.367 -0.895 -0.229", "H 2.344 -0.667 1.949", "H -1.585 -3.019 -3.572", "H -3.356 -2.453 -2.036", "H -1.432 -3.667 -1.230", "H -0.124 1.856 -0.507", "H -1.551 1.030 -0.467", "H -1.989 0.440 1.368", "H -0.389 -0.397 1.470", "H -0.536 0.776 2.482", "H -0.076 2.835 3.414", "H 1.208 1.980 3.345", "H 0.631 2.653 1.181", "H 0.501 3.717 0.041"], "the products' complex": ["O -1.483 -1.082 -0.953", "Si -0.946 -0.812 0.575", "O -1.094 -2.160 1.446", "Si -1.419 -2.919 2.877", "O -1.742 0.388 1.300", "Si -2.236 1.959 1.405", "Cl 2.541 -1.630 -1.554", "O 0.611 -0.331 0.422", "F 0.294 2.038 -2.662", "O 3.741 1.219 -1.062", "O 0.121 -0.287 -2.988", "O 1.435 2.029 -0.407", "H -2.318 -1.549 -1.111", "H -0.139 -3.255 3.543", "H -2.175 -4.155 2.578", "H -2.222 -2.024 3.743", "H -1.097 2.803 1.834", "H -2.730 2.414 0.084", "H -3.323 2.024 2.406", "H 0.960 -0.708 -2.659", "H 1.244 -0.856 -0.142", "H 1.060 1.194 0.013", "H 4.385 1.208 -0.335", "H 3.513 0.270 -1.227", "H 0.214 0.929 -2.838", "H -0.572 -0.600 -2.351", "H 0.956 2.116 -1.299", "H 2.420 1.777 -0.639"]}, "run_times": ["search by a learned potential (OrbMol-v2) plus a model of solvation (28 atoms): 1,177 s on 32 vCPUs (Intel Xeon).", "convergence of saddles, with the descents to their ends, by B3LYP-D4 in C-PCM water, in PySCF, 3 runs (28 atoms): 614 to 805 s each on 16 vCPUs (AMD EPYC, Intel Xeon).", "relaxation of the lowest candidates by B3LYP-D4 in C-PCM water, in PySCF, 3 runs (28 atoms): 441 to 665 s each on 16 vCPUs (AMD EPYC).", "vibrations by B3LYP-D4 in C-PCM water, in PySCF, 5 runs (28 atoms): 516 to 725 s each on 32 vCPUs (AMD EPYC).", "def2-TZVPD single points in PySCF, in four functionals in SMD water, and in ωB97M-V also in C-PCM and a vacuum, 6 runs (28 atoms): 562 to 795 s each on 8 vCPUs (AMD EPYC, Intel Xeon).", "search by a learned potential (OrbMol-v2) plus a model of solvation, 3 runs (14 to 15 atoms): 133 to 386 s each on 16 vCPUs (AMD EPYC).", "relaxation of the lowest candidates by B3LYP-D4 in C-PCM water, in PySCF (14 atoms): 153 s on 8 vCPUs (AMD EPYC).", "vibrations by B3LYP-D4 in C-PCM water, in PySCF, 2 runs (14 to 15 atoms): 145 to 212 s each on 16 vCPUs (AMD EPYC).", "relaxation of the lowest candidates by B3LYP-D4 in C-PCM water, in PySCF, 4 runs (2 to 15 atoms): 16 to 315 s each on 4 vCPUs (AMD EPYC, Intel Xeon).", "vibrations by B3LYP-D4 in C-PCM water, in PySCF, 3 runs (2 to 14 atoms): 7 to 233 s each on 4 vCPUs (AMD EPYC).", "search by a learned potential (OrbMol-v2) plus a model of solvation, 2 runs (2 to 3 atoms): 9 to 10 s each on 4 vCPUs (AMD EPYC).", "def2-TZVPD single points in PySCF, in four functionals in SMD water, and in ωB97M-V also in C-PCM and a vacuum, 5 runs (2 to 15 atoms): 9 to 253 s each on 4 vCPUs (AMD EPYC, Intel Xeon)."]}